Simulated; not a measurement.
{"title": "W dissolved in Ru", "series": ["Guests in Ru, on the host's site", "W in elemental metals, on the host's site"], "method": "Plane-wave PAW DFT in our DFT code, in a neutral periodic cell of the ideal crystal, of fixed size, at 0 K, with no zero-point energy or spin–orbit coupling. The learned potential PET-OMat-S 1.0 proposed starting structures, and gives none of the values. r²SCAN relaxed them with quicker settings: a 3×3×2 k-mesh, a smearing of 0.2 eV, coarser grids, larger cores for a host's late metals, and plane waves that fade out around 390 eV. r²SCAN's energies are single points at those structures, on a 6×6×5 mesh (interpolated from a coarser one) with that cutoff at 450 eV and a search for lower electronic and magnetic states, and are extrapolated from a smearing of 0.1 eV to none. PBEsol, RPBE and optB86b-vdW gave single points on the coarse mesh, with spin only where r²SCAN has moments and with those structures stretched to each one's own lattice, and take r²SCAN's correction for the mesh.", "definitions": "A solution energy is that of putting one guest atom in the crystal, and is positive where that costs energy. The guest comes from body-centred cubic W. A removed host atom joins the host. A relaxation volume is by how much the defect would swell the crystal at a fixed shape (which the bulk modulus also assumes), from the cell's pressure. The strain energy is roughly what that swelling would take off the solution energy, and hasn't been taken off. A route's highest saddle includes the making of any vacancy, and so is its activation energy in equilibrium, along its easiest direction. Routes and sites that aren't listed aren't compared, and may be lower.", "known_errors": "These solution energies haven't been checked against measurements. In metals, solutes' activation energies by vacancies were on average 6% off the measured ones, and their differences 74%. That misses our mark for the differences. In tests, a final mesh 1.6 times as dense moved 9 solution energies by 0.03 eV on average (0.9% of their size, and 0.06 eV at most). Cells of twice the size moved 15 solution energies by 0.05 eV on average (1.4% of their size, and 0.19 eV at most). VASP in our DFT code's place moved 9 solution energies by 0.01 eV on average (0.3% of their size, and 0.03 eV at most).", "host": {"name": "Ru", "structure": "hexagonal close-packed", "space_group": "P6_3/mmc (194)", "r²SCAN lattice constants, Å": [2.704, 2.704, 4.263], "r²SCAN bulk modulus, GPa": 338, "supercell": "96 sites, at least 10.82 Å from their images"}, "sites": {"on the Ru site": {"solution energy, eV": {"r²SCAN": -0.25, "PBEsol": -0.28, "RPBE": -0.27, "optB86b-vdW": -0.28}, "agreement": "r²SCAN, PBEsol, RPBE and optB86b-vdW put it from -0.28 to -0.25 eV, a spread of 12% of r²SCAN's value.", "in r²SCAN": {"guest's nearest atoms' distances, Å": {"Ru": [2.65, 2.65, 2.65, 2.65, 2.65, 2.65, 2.72, 2.72, 2.72, 2.72, 2.72, 2.72]}, "guest's Bader charge, e": 0.9, "guest's Bader volume, Å³": 12.8, "guest's moment, μB": 0.0, "relaxation volume, Å³": 2.3, "those distances in the perfect crystal, Å": {"Ru": [2.64, 2.64, 2.64, 2.64, 2.64, 2.64, 2.7, 2.7, 2.7, 2.7, 2.7, 2.7]}, "guest's distance from the site, Å": 0.0, "largest move of a host atom, Å": 0.02, "strain energy of the fixed cell, eV": 0.0, "atoms around the guest (x y z from it, Å)": "Ru -1.36 -0.78 -2.14; Ru 1.36 -0.79 -2.14; Ru 0.00 1.57 -2.14; Ru 1.36 -0.78 2.14; Ru -1.36 -0.79 2.14; Ru 0.00 1.57 2.14; Ru 1.35 -2.36 0.00; Ru -2.72 0.01 0.00; Ru -1.35 -2.36 0.00; Ru -1.37 2.35 0.00; Ru 2.72 0.01 0.00; Ru 1.37 2.35 0.00"}}}, "compared": {"each route's highest saddle over the guest on its lowest site, eV": {"by vacancies": {"r²SCAN": 5.15, "PBEsol": 5.45, "RPBE": 4.78, "optB86b-vdW": 5.2}}}, "run_times": ["r²SCAN relaxation of the perfect supercell, in our DFT code (96 atoms): 94 s on 16 vCPUs (AMD EPYC).", "r²SCAN single points at the full cutoff, on the fine mesh with a search for lower electronic states, and on the coarse mesh, in our DFT code, 2 runs (96 atoms): 882 to 1,512 s each on 16 vCPUs (AMD EPYC).", "single points in PBEsol, RPBE, optB86b-vdW, in our DFT code, 2 runs (96 atoms): 190 to 547 s each on 8 vCPUs (AMD EPYC).", "relaxations of a reference crystal or molecule in each functional, in our DFT code, 4 runs (1 to 2 atoms): 5 to 13 s each on 8 vCPUs (AMD EPYC).", "a search for single sites' forms with the learned potential PET-OMat-S 1.0, which only proposes structures (96 atoms): 71 s on 4 vCPUs (AMD EPYC).", "r²SCAN relaxations of one site, in our DFT code (96 atoms): 272 s on 8 vCPUs (AMD EPYC)."]}